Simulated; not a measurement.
{"series": "Loss of F from MCpF3 as a radical, in the gas", "what_changes": "the central atom, M", "about": "These values are gathered from the members' own records, and the series may have further members that aren't given here. A pair of members is compared in the methods that have both. The methods disagree on it if two put it in opposite orders, each by more than any stated margin, and it's otherwise too close to tell if one is within that margin. Signs are counted likewise. A percentage is null where the mean size is within the margin. Agreement between methods doesn't show that they're right.", "quantities": [{"quantity": "the reaction's enthalpy at 298 K, in kJ/mol", "methods_and_checks": [{"for": ["TiCpF3", "ZrCpF3", "HfCpF3"], "about": "Single points, in Gaussian bases, on PBE0-D3(BJ) structures, with shared vibrational and spin–orbit terms. CCSD(T) is in a triple-zeta basis, with MP2's correction to quadruple zeta. A member may never have been made. The check that follows covers only the members that are marked as within it. On 30 measured transition metals' bond enthalpies (nearly all to F, Cl or methyl, and none of them to Zr or Hf), ωB97M-V is off by a mean of 18 kJ/mol (4.8%), and passes the marks that were set beforehand."}, {"for": ["SiCpF3"], "about": "Single points, in Gaussian bases, on PBE0-D3(BJ) structures, with shared vibrational and spin–orbit terms. CCSD(T) is in a triple-zeta basis, with MP2's correction to quadruple zeta. A member may never have been made. The check that follows covers only the members that are marked as within it. On 36 measured main-group bond enthalpies (nearly all to H, halogens or alkyls, and none of them to Ga or In), ωB97M-V is off by a mean of 10 kJ/mol (3.1%), and passes the marks that were set beforehand."}], "members": [{"member": "TiCpF3", "note": "It's within the check.", "ωB97M-V": 501.3, "PBE0-D3(BJ)": 502.6, "r²SCAN-D4": 545.3, "ωB97M(2)": 517.2, "CCSD(T)": 517.1}, {"member": "ZrCpF3", "ωB97M-V": 625.2, "PBE0-D3(BJ)": 610.4, "r²SCAN-D4": 626.0, "ωB97M(2)": 623.2, "CCSD(T)": 622.7}, {"member": "HfCpF3", "ωB97M-V": 650.8, "PBE0-D3(BJ)": 632.7, "r²SCAN-D4": 647.6, "ωB97M(2)": 646.7, "CCSD(T)": 656.6}, {"member": "SiCpF3", "note": "It's within the check.", "ωB97M-V": 678.4, "PBE0-D3(BJ)": 648.7, "r²SCAN-D4": 660.1, "ωB97M(2)": 672.7, "CCSD(T)": 681.1}], "agreement": {"margin": 4.0, "all methods": {"on_each_member's_sign": {"agree": 4, "disagree": 0}, "on_each_pair's_order": {"agree": 6, "disagree": 0}}, "PBE0-D3(BJ) against ωB97M-V": {"on_each_member's_sign": {"agree": 4, "disagree": 0}, "on_each_pair's_order": {"agree": 6, "disagree": 0}, "mean_difference": -15.3, "mean_absolute_difference_as_percent_of_the_mean_size": 2.6, "mean_absolute_difference_in_changes_between_members_as_percent_of_their_mean_size": 17.3}, "r²SCAN-D4 against ωB97M-V": {"on_each_member's_sign": {"agree": 4, "disagree": 0}, "on_each_pair's_order": {"agree": 6, "disagree": 0}, "mean_difference": 5.83, "mean_absolute_difference_as_percent_of_the_mean_size": 2.7, "mean_absolute_difference_in_changes_between_members_as_percent_of_their_mean_size": 34.3}, "ωB97M(2) against ωB97M-V": {"on_each_member's_sign": {"agree": 4, "disagree": 0}, "on_each_pair's_order": {"agree": 6, "disagree": 0}, "mean_difference": 1.03, "mean_absolute_difference_as_percent_of_the_mean_size": 1.1, "mean_absolute_difference_in_changes_between_members_as_percent_of_their_mean_size": 12.0}, "CCSD(T) against ωB97M-V": {"on_each_member's_sign": {"agree": 4, "disagree": 0}, "on_each_pair's_order": {"agree": 6, "disagree": 0}, "mean_difference": 5.45, "mean_absolute_difference_as_percent_of_the_mean_size": 1.1, "mean_absolute_difference_in_changes_between_members_as_percent_of_their_mean_size": 10.4}}}, {"quantity": "the length of the bond that breaks, in Å", "methods_and_checks": ["Relaxed in PBE0-D3(BJ), in the DFT code. On 33 measured gas-phase bond lengths, PBE0-D3(BJ) is off by a mean of 0.009 Å (0.5%), and passes the marks that were set beforehand."], "members": [{"member": "TiCpF3", "PBE0-D3(BJ)": 1.769}, {"member": "ZrCpF3", "PBE0-D3(BJ)": 1.911}, {"member": "HfCpF3", "PBE0-D3(BJ)": 1.905}, {"member": "SiCpF3", "PBE0-D3(BJ)": 1.579}]}]}